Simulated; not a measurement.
{"formula": "Pt2HfO6", "space_group": "P-31m", "property": "band gap", "method": {"name": "HSE06, without phonons or spin–orbit coupling, but for the values that name the coupling", "program": "dft", "known_error": "We have no test on such crystals, and in our tests on nine compounds of Pd, Pt or Ir without moments, none an oxide, fluoride or chloride, HSE06 missed the measured gap by 0.3 eV on average, either way."}, "notes": ["If this gap lies between the filled and the empty d levels of Pt, excitations within that shell can absorb light far below it.", "HSE06's band edges were sought on its k-mesh, at points where the ground state's bands lie at or near their edges, and where its own levels pointed to a narrower gap. So a place that symmetry doesn't fix is usually taken from those bands, and is only rough.", "The change that spin–orbit coupling makes to the gap is from HSE06 made self-consistent with it.", "Coordinates of k are in the reciprocal axes of the conventional cell."], "structure": {"cell": {"a": 5.187, "c": 4.394}, "sites": [["Pt", "2c", "1/3", "2/3", 0], ["Hf", "1b", 0, 0, 0.5], ["O", "6k", 0.3394, 0, 0.2384]], "relaxed_in": "r²SCAN", "starting_structure": "a calculated one from the Alexandria database"}, "values": {"band_gap_eV": 3.3, "gap_type": "indirect", "valence_top_at": "near k = (0.46, −0.21, 0.37)", "conduction_bottom_at": "Γ", "least_direct_gap_eV": 3.42, "least_direct_gap_at": "Γ", "band_gap_with_spin_orbit_eV": 3.16, "gap_type_with_spin_orbit": "direct, or nearly so", "least_direct_gap_with_spin_orbit_eV": 3.16}, "ground_state": {"method": "r²SCAN", "program": "dft", "energy_above_hull_meV_per_atom": 69, "band_gap_eV": 2.04, "band_gap_with_spin_orbit_eV": 1.84, "magnetic_order": "none"}, "run_times": {"this_property": ["HSE06 single point with band energies, 2 runs (9 atoms): 13 s (4×4×4 k-mesh, bands at 1 k-point) and 15 s (96 k-points, bands at 3 k-points) on 16 vCPUs (AMD EPYC).", "HSE06+SOC single point with band energies (9 atoms, 4×4×4 k-mesh, bands at 1 k-point): 71 s on 16 vCPUs (AMD EPYC).", "Together these used 26 vCPU-minutes."]}}